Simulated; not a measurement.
{"formula": "SrMg2Bi2", "space_group": "P-3m1", "property": "Seebeck coefficient against doping and temperature", "of": {"carriers": "electrons"}, "method": {"name": "Boltzmann equation at a constant relaxation time, on HSE06's bands with spin–orbit coupling, as our own script fitted them to its levels and r²SCAN's", "program": "The DFT code and BoltzTraP2 26.3.1", "known_error": "In our tests on 16 doped crystals with gaps under 1 eV in r²SCAN, it missed 66 measured coefficients by 20 μV/K in the median, and nine in ten by under 70."}, "notes": ["BoltzTraP2 interpolated the bands from 215 k-points that symmetry leaves distinct, and misses further points near the edges by about 1 meV.", "The undoped values hang on the gap, and the coefficient above all on the assumption that electrons and holes have the same relaxation time. At 300 and 600 K they hold only for a perfect crystal, since a real one's defects can outnumber so few carriers. At 300 K the coefficient can be tens of μV/K off, since the sums count no state over 18 kT from the Fermi level.", "Each mass is that of one parabolic band with as many electrons and the same conductivity or Seebeck coefficient. Those are of the electrons alone, and count the undoped crystal's own among them.", "The values without an axis are for grains of all orientations side by side.", "While one sign of carrier conducts, the coefficient depends on how the relaxation time changes with energy, and not on its length. The second set of values has scattering in proportion to the density of states, which in doped crystals missed measurements by more, nearly always falling short, and sometimes had the wrong sign.", "Doping only moves the Fermi level in the static crystal's bands, which is crude at 10²¹ per cm³. Phonon drag and polarons are left out, and whether the crystal can be so doped or so heated isn't calculated.", "The remaining notes are on the crystal's structure and ground state.", "The ground state's two gaps alone don't show whether spin–orbit coupling has inverted the bands.", "Without spin–orbit coupling, the gap in r²SCAN+rVV10 of a compound of Pb, Bi or Po can be far wider than the real one, as it is in PbTe and Bi₂Te₃.", "With spin–orbit coupling a gap in r²SCAN+rVV10 is usually too narrow, unless the bands are inverted, so it needn't be nearer the real one than the gap without."], "caution": "Some of these results are doubtful; see the notes after them.", "values": {"net_doping_per_cm3": [1e+18, 1e+19, 1e+20, 1e+21], "seebeck_coefficient_microvolt_per_K": {"300 K": [-174, -168, -120, -37], "600 K": [-465, -318, -197, -71], "900 K": [-287, -408, -250, -99]}, "seebeck_coefficient_with_scattering_by_density_of_states_microvolt_per_K": {"300 K": [-76, 35, 73, -21], "600 K": [-242, -73, 55, -34], "900 K": [-267, -165, -7, -33]}, "seebeck_coefficient_by_axis_microvolt_per_K": {"a": {"300 K": [-187, -192, -127, -36], "600 K": [-491, -339, -203, -70], "900 K": [-346, -421, -254, -98]}, "c": {"300 K": [-149, -100, -80, -48], "600 K": [-375, -235, -156, -78], "900 K": [-58, -336, -220, -101]}}, "conductivity_over_relaxation_time_1e18_per_ohm_m_s": {"300 K": [0.4, 1.9, 11, 82], "600 K": [0.16, 1.3, 10, 80], "900 K": [0.25, 1.1, 9.3, 78]}, "conductivity_over_relaxation_time_by_axis_1e18_per_ohm_m_s": {"a": {"300 K": [0.4, 2.1, 14, 110], "600 K": [0.18, 1.6, 13, 110], "900 K": [0.3, 1.4, 12, 100]}, "c": {"300 K": [0.41, 1.5, 4.4, 28], "600 K": [0.11, 0.78, 4.0, 28], "900 K": [0.15, 0.49, 3.6, 27]}}, "undoped_seebeck_coefficient_microvolt_per_K": {"300 K": -603, "600 K": -204, "900 K": -120}, "undoped_seebeck_coefficient_with_scattering_by_density_of_states_microvolt_per_K": {"300 K": -820, "600 K": -422, "900 K": -255}, "undoped_seebeck_coefficient_by_axis_microvolt_per_K": {"a": {"300 K": -606, "600 K": -272, "900 K": -195}, "c": {"300 K": -597, "600 K": -23, "900 K": 120}}, "undoped_conductivity_over_relaxation_time_1e18_per_ohm_m_s": {"300 K": 5.4e-05, "600 K": 0.018, "900 K": 0.22}, "undoped_conductivity_over_relaxation_time_by_axis_1e18_per_ohm_m_s": {"a": {"300 K": 5.2e-05, "600 K": 0.02, "900 K": 0.25}, "c": {"300 K": 5.7e-05, "600 K": 0.015, "900 K": 0.16}}, "undoped_carriers_of_each_sign_per_cm3": {"300 K": 88000000000000.0, "600 K": 7.4e+16, "900 K": 1.2e+18}, "fermi_level_above_the_conduction_band_bottom_eV": {"300 K": [0.05, 0.14, 0.23, 0.45], "600 K": [-0.07, 0.05, 0.19, 0.44], "900 K": [-0.19, -0.05, 0.14, 0.43]}, "conductivity_mass_in_electron_masses": {"300 K": [0.07, 0.15, 0.26, 0.34], "600 K": [0.18, 0.21, 0.28, 0.35], "900 K": [0.26, 0.27, 0.3, 0.36]}, "seebeck_mass_in_electron_masses": {"300 K": [0.076, 0.33, 0.97, 1.2], "600 K": [0.41, 0.59, 1.0, 1.2], "900 K": [0.83, 0.87, 1.1, 1.2]}, "highest_power_factor_over_relaxation_time_1e10_W_per_m_K2_s": {"300 K": 16, "600 K": 48, "900 K": 83}, "doping_at_that_power_factor_per_cm3": {"300 K": 2e+20, "600 K": 4e+20, "900 K": 5e+20}, "seebeck_coefficient_at_that_power_factor_microvolt_per_K": {"300 K": -97, "600 K": -123, "900 K": -141}, "with_a_coefficient_of_at_least_100_microvolt_per_K": {"highest_power_factor_over_relaxation_time_1e10_W_per_m_K2_s": {"300 K": 16}, "doping_at_that_power_factor_per_cm3": {"300 K": 2e+20}, "seebeck_coefficient_at_that_power_factor_microvolt_per_K": {"300 K": -100}}, "gap_of_these_bands_eV": 0.5}, "structure": {"cell": {"a": 4.798, "c": 7.936}, "sites": [["Sr", "1a", 0, 0, 0], ["Mg", "2d", "1/3", "2/3", 0.3742], ["Bi", "2d", "1/3", "2/3", 0.7467]], "relaxed_in": "r²SCAN+rVV10", "starting_structure": "a calculated one from the Materials Project"}, "ground_state": {"method": "r²SCAN+rVV10", "program": "dft", "energy_above_hull_meV_per_atom": 0, "magnetic_order": "none"}, "notes_on_the_results": {"notes": ["The bands are r²SCAN's, corrected by a fit to HSE06's own levels at 49 k-points. Near the edges the fit misses a point that is left out of it by about 3 meV, on average.", "The bands have a gap of 0.50 eV, against a gap of 0.59 eV in r²SCAN with spin–orbit coupling.", "Within 0.3 eV of their bottom, the conduction bands have minima at Γ (one valley) and at M (3 valleys, 0.17 eV higher). Valleys with a barrier of under 15 meV between them count as one.", "The undoped crystal's own electrons and holes change the coefficient by 10 μV/K or more up to 10¹⁹ per cm³ at 900 K, and the second set's often at heavier doping and lower temperature too. Those values hang on the gap, and on giving electrons and holes the same relaxation time.", "The highest power factor is sought among the dopings of 10¹⁷ to 10²¹ per cm³ that give the coefficient the carriers' own sign, and leave the Fermi level within 0.5 eV of the gap. At 300 K its coefficient is under 100 μV/K in size, so the carriers' own conduction of heat would leave a poor thermoelectric."]}, "run_times": {"this_property": ["r²SCAN single point, 2 runs (5 atoms): 4 s (75 k-points) and 8 s (288 k-points) on 4 vCPUs (AMD EPYC).", "r²SCAN single point with band energies, 2 runs (5 atoms, 75 k-points): 6 s (bands at 19 k-points) and 8 s (bands at 68 k-points) on 4 vCPUs (AMD EPYC).", "r²SCAN+SOC single point with band energies, 4 runs (5 atoms, 75 k-points): from 9 s (bands at 38 k-points) to 16 s (bands at 129 k-points) on 16 vCPUs (AMD EPYC), summing to 52 s.", "r²SCAN+SOC single point with band energies, 2 runs (5 atoms, 75 k-points): 8 s (bands at 9 k-points) and 10 s (bands at 4 k-points) on 4 vCPUs (AMD EPYC).", "Gaussian-process model of a hybrid's correction to the bands, 3 runs: 1 to 2 s each on 4 vCPUs (Intel Xeon), summing to 4 s.", "HSE06+SOC single point with band energies, 2 runs (5 atoms, 48 k-points, light settings): 62 s (bands at 18 k-points) and 63 s (bands at 22 k-points) on 16 vCPUs (AMD EPYC).", "BoltzTraP2, band interpolation and Boltzmann transport (5 atoms, 5 bands, 215 irreducible k-points): 16 s on 4 vCPUs (Intel Xeon).", "BoltzTraP2, band interpolation and search for valleys (5 atoms, 5 bands, 215 irreducible k-points): 12 s on 4 vCPUs (Intel Xeon).", "Together these used 52 vCPU-minutes."]}}